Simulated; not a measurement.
{"formula": "Ca3V2Cu2P4", "space_group": "P-3m1", "property": "electric field gradients and quadrupole couplings", "method": {"name": "r²SCAN", "program": "dft", "known_error": "In our tests on 74 crystals, none a known magnet or with a U, 83 quadrupole couplings lay typically 10% from the measured ones, but small ones can be far off, and in four salts with nearly degenerate d orbitals Fe's Mössbauer splittings were mostly 1.6 to 3 times too large."}, "notes": ["The gradients are for atoms at rest. Vzz is the tensor's principal value of largest size. A coupling is the size of eQVzz/h, for the isotope's tabulated quadrupole moment Q (Stone, IAEA, INDC(NDS)-0833, 2021). A site's number counts its element's sites in the structure's order.", "The gradients are those of the magnetic state, whose order, uneven filling of the orbitals or slight distortion can give a site a gradient or an asymmetry that the structure's symmetry forbids. Where it makes a site's atoms differ, the largest is given. An NQR line leaves out the hyperfine field of that order, which would split it."], "caution": "The crystal's structure or ground state is in some doubt; see the notes after the results.", "structure": {"cell": {"a": 3.944, "c": 15.04}, "sites": [["Ca", "1a", 0, 0, 0], ["Ca", "2c", 0, 0, 0.2679], ["V", "2d", "1/3", "2/3", 0.4477], ["Cu", "2d", "1/3", "2/3", 0.8653], ["P", "2d", "1/3", "2/3", 0.1328], ["P", "2d", "1/3", "2/3", 0.6096]], "relaxed_in": "r²SCAN", "starting_structure": "a calculated one from the Open Quantum Materials Database"}, "values": {"sites": {"Ca1": {"Vzz_1e21_V_per_m2": -0.71, "asymmetry": 0.0, "isotope": "43Ca", "quadrupole_coupling_size_MHz": 0.705, "highest_NQR_line_MHz": 0.151}, "Ca2": {"Vzz_1e21_V_per_m2": -0.67, "asymmetry": 0.0, "isotope": "43Ca", "quadrupole_coupling_size_MHz": 0.658, "highest_NQR_line_MHz": 0.141}, "V": {"Vzz_1e21_V_per_m2": -3.58, "asymmetry": 0.0, "isotope": "51V", "quadrupole_coupling_size_MHz": 4.5, "highest_NQR_line_MHz": 0.965}, "Cu": {"Vzz_1e21_V_per_m2": 11.4, "asymmetry": 0.0, "Vzz_axis": "along c", "isotope": "63Cu", "quadrupole_coupling_size_MHz": 60.9, "highest_NQR_line_MHz": 30.4}, "P1": {"Vzz_1e21_V_per_m2": -0.61, "asymmetry": 0.0}, "P2": {"Vzz_1e21_V_per_m2": 1.14, "asymmetry": 0.0}}}, "ground_state": {"method": "r²SCAN", "program": "dft", "energy_above_hull_meV_per_atom": 54, "magnetic_order": "antiferromagnetic"}, "notes_on_the_results": {"notes": ["By Löwdin's projections, Cu's d orbitals hold 9.73 electrons, and dxy + dx²−y² − (dxz + dyz)/2 − dz² is −0.04, with z along the axis of Vzz. These counts move charge from anions to cations, so they compare only between sites with like neighbours, and to about 0.03 electron. A positive imbalance makes Vzz more positive, but uneven p orbitals, which aren't counted, often outweigh it.", "At Ca1, Ca2, V, P1 and P2, a coarser mesh of k-points may change the gradient by up to a quarter, or by 0.04 × 10²¹ V/m² where it is small.", "The remaining notes are on the crystal's structure and ground state.", "Only some starts reach its moments, and DFT often gives such a metal moments that the real one lacks, so this one's may not be real."]}, "run_times": {"this_property": ["r²SCAN single point with electric field gradients, 2 runs (22 atoms, spin-polarised): 98 s (338 k-points) and 2.0 min (576 k-points) on 16 vCPUs (Intel Xeon).", "r²SCAN single point (22 atoms, 338 k-points, spin-polarised): 95 s on 16 vCPUs (AMD EPYC).", "Together these used 83 vCPU-minutes."]}}